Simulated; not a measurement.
{"formula": "Ba2Au15In2", "space_group": "R-3m", "property": "relaxed structure and formation energy", "method": {"name": "r²SCAN", "program": "dft", "known_error": "On alloys and other crystals with few anions or none in our tests, it missed measured formation enthalpies by 0.05 eV per atom and volumes by 1.5% on average. Its competing phases and elements may have used any of our builds. Put on one zero, their energies agreed within 0.13 meV per atom in nine of ten, but about one magnetic run in fifty ended in another state."}, "notes": ["A learned potential took the relaxation's first steps, and DFT finished it. No distortion of lower symmetry was looked for, except any that an order of spins or orbitals brings, so the crystal may be unstable against one.", "The values with spin–orbit coupling rest on a further run, with no atom moved. All the others leave it out.", "The hull is built from a list of measured and predicted phases of these elements, in the same method. Most of those were relaxed by a learned potential and then loosely by DFT, which in a few left the potential's cell as it was.", "In our tests the cohesive energies of 22 transition metals missed by 0.4 eV per atom on average, and a compound carries its elements' errors in proportion.", "The states at the Fermi level are averaged over about 0.1 eV.", "A label such as Au1 counts that element's sites, in the structure's order.", "The formation energy is relative to bcc Ba, fcc Au and tetragonal In.", "Our list of phases has no other structure of this formula, so none was compared."], "structure": {"cell": {"a": 9.795, "c": 14.352}, "sites": [["Ba", "6c", 0, 0, 0.3478], ["Au", "9d", 0.5, 0, 0.5], ["Au", "18f", 0.3084, 0, 0], ["Au", "18h", 0.1652, 0.8348, 0.4866], ["In", "6c", 0, 0, 0.0994]], "relaxed_in": "r²SCAN", "before_relaxation": {"source": "a calculated one from the Alexandria database", "space_group": "R-3m", "cell": {"a": 9.905, "c": 14.504}, "sites": [["Ba", "6c", 0, 0, 0.3473], ["Au", "9d", 0.5, 0, 0.5], ["Au", "18f", 0.3076, 0, 0], ["Au", "18h", 0.1646, 0.8354, 0.4869], ["In", "6c", 0, 0, 0.1001]]}}, "values": {"formation_energy_eV_per_atom": -0.333, "energy_above_hull_meV_per_atom": 35, "cohesive_energy_eV_per_atom": 3.5, "band_gap_eV": 0.0, "states_at_fermi_level_per_eV_per_atom": 0.4, "unenhanced_sommerfeld_coefficient_mJ_per_K2_per_mol_of_atoms": 0.95, "density_g_per_cm3": 14.45, "volume_Å3_per_atom": 20.92, "magnetic_order": "none", "formation_energy_with_spin_orbit_eV_per_atom": -0.331, "band_gap_with_spin_orbit_eV": 0.0, "states_at_fermi_level_with_spin_orbit_per_eV_per_atom": 0.41, "dimensions_of_bonding": 3, "is_polar": false, "nearest_neighbours_Å": {"Au–Au": 2.83, "In–In": 2.85, "Ba–Au": 3.4}, "neighbours": {"Ba": "18 Au at 3.40 to 3.84 Å and 1 In at 3.56 Å", "Au1": "8 Au (4 at 2.84 and 4 at 2.85 Å), 2 In at 2.99 Å and 2 Ba at 3.84 Å [icosahedron]", "Au2": "8 Au at 2.84 to 3.02 Å, 2 In at 3.34 Å and 2 Ba at 3.40 Å", "Au3": "8 Au at 2.83 to 3.00 Å, 1 In at 3.08 Å and 3 Ba (1 at 3.44, 1 at 3.68 and 1 at 3.73 Å) [icosahedron]", "In": "1 In at 2.85 Å, 12 Au (3 at 2.99, 3 at 3.08 and 6 at 3.34 Å) and 1 Ba at 3.56 Å"}, "lowest_mixture_of_other_formulas": [{"formula": "Ba2Au17", "space_group": "R-3m", "share_of_atoms": 0.429, "formation_energy_eV_per_atom": -0.313, "structure_is_from": "Alexandria"}, {"formula": "BaAu5", "space_group": "P6/mmm", "share_of_atoms": 0.361, "formation_energy_eV_per_atom": -0.486, "structure_is_from": "the Materials Project"}, {"formula": "AuIn", "space_group": "Cmcm", "share_of_atoms": 0.21, "formation_energy_eV_per_atom": -0.28, "structure_is_from": "our own calculations"}], "energy_above_that_mixture_meV_per_atom": 35}, "notes_on_the_results": {"notes": ["The relaxed crystal is itself among the listed phases, one from Alexandria.", "No lower state came from starting with parallel spins."]}, "run_times": {"relaxation_and_ground_state": ["The learned potential PET-MAD, first guess at the structure, which DFT may not use (19 atoms): 10 s on 4 vCPUs (Intel Xeon).", "r²SCAN single point, 2 runs (19 atoms): 33 s (3×3×3 k-mesh, spin-polarised) and 34 s (108 k-points, light settings) on 4 vCPUs (Intel Xeon).", "r²SCAN single point, 3 runs (19 atoms): from 10 s (108 k-points, spin-polarised, light settings) to 25 s (256 k-points) on 16 vCPUs, summing to 56 s.", "r²SCAN relaxation (19 atoms, 108 k-points, 5 steps): 25 s on 16 vCPUs (Intel Xeon).", "r²SCAN single point with band energies (19 atoms, 112 k-points, bands at 101 k-points): 34 s on 16 vCPUs (Intel Xeon).", "r²SCAN single point with density of states (19 atoms, 50 k-points, 400-point k-mesh for the density of states): 17 s on 16 vCPUs (Intel Xeon).", "r²SCAN+SOC single point with density of states (19 atoms, 50 k-points, 400-point k-mesh for the density of states): 77 s on 16 vCPUs (Intel Xeon).", "Together these used 61 vCPU-minutes."]}}